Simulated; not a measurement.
{"formula": "Sc5Sb2Te2", "space_group": "Cmce", "property": "Bader charges", "method": {"name": "r²SCAN, with Bader's analysis of the density", "program": "our DFT code", "known_error": "In our tests on over 100 crystals, our DFT code's and VASP's mean charges of an element differed by 0.01 e in the median, and by about 0.3 e at most, in perchlorates, where our DFT code's match a calculation with all the electrons."}, "notes": ["A Bader charge is not an oxidation state: in a salt it's usually smaller, and in an alloy it also counts how the atoms share the space.", "Our own script averages the atoms' charges, and gives any maximum of the density on a bond between two like atoms of a non-metal or metalloid to those atoms.", "Electrons between the atoms, as in an electride, count as an atom's unless the density has a maximum there.", "The values leave out spin–orbit coupling."], "caution": "The crystal's structure or ground state is in some doubt; see the notes after the results.", "structure": {"cell": {"a": 14.473, "b": 7.691, "c": 7.686}, "sites": [["Sc", "4a", 0, 0, 0], ["Sc", "16g", 0.1337, 0.154, 0.343], ["Sb", "8f", 0, 0.1477, 0.6445], ["Te", "8d", 0.2008, 0, 0]], "relaxed_in": "r²SCAN", "starting_structure": "a calculated one from the Alexandria database"}, "values": {"mean_charges_e": {"Sc": 1.4, "Sb": -1.85, "Te": -1.64}, "mean_basin_volumes_Å3": {"Sc": 13.1, "Sb": 35.1, "Te": 39.1}}, "ground_state": {"method": "r²SCAN", "program": "our DFT code", "energy_above_hull_meV_per_atom": 90, "magnetic_order": "ferromagnetic", "kind_of_order_is_decided_in_this_method": false}, "notes_on_the_results": {"notes": ["The remaining notes are on the crystal's structure and ground state.", "The magnetic order is undecided, since the lowest states are too close to rank with confidence. DFT often gives a metal weak moments that the real one lacks, so this one's may not be real."]}, "run_times": {"this_property": ["Our DFT code, r²SCAN single point with Bader charges (18 atoms, 200 k-points, spin-polarised): 70 s on 16 vCPUs (AMD EPYC)."]}}